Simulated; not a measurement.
{"property": "hyperfine couplings of a paramagnetic defect, as ESR and ENDOR would see them", "host": "monoclinic HfO₂", "formula": "HfO2", "defect": "Ca on a site of Hf next to W on a site of Hf", "symbol": "Ca_Hf–W_Hf", "charge": 1, "spin_S": "1/2", "method": "Every coupling is calculated by DFT, and not measured, in the plane-wave PAW program VASP 6.6.1 (a patched build), with the tensors as in Szász, Hornos, Marsman and Gali (Phys. Rev. B 88, 075202). Each is under its method's name: the screened hybrid HSE06; DD-PBE0, an unscreened hybrid with a share of 1/ε∞ = 0.22 of exact exchange (with ε∞ from r²SCAN in our DFT code); the meta-GGA r²SCAN; or the GGA PBEsol. With less exact exchange a trapped carrier tends to spread further. The cell has 144 sites, on r²SCAN's lattice from our DFT code, with the Γ point alone, a cutoff of 400 eV and the PAW files Ca_sv_GW, Hf_sv, O and W_sv_GW. The starting structure and the spin came from an earlier search over sites, shapes and spins, in r²SCAN and HSE06 in our DFT code. HSE06 relaxed it at that spin, aiming at forces under 0.05 eV/Å. Each method was then made self-consistent at that one structure and spin, from HSE06's orbitals. The contact term includes VASP's perturbative term for the core's polarisation at O, which VASP finds with a GGA's potential in every method. It leaves out the frozen core's polarisation at Ca, Hf and W. No quadrupole coupling is given for Hf, as the field gradient there depends too much on the PAW file or on spin–orbit coupling. The calculation is scalar-relativistic, with no spin–orbit coupling, and so has no g shift and no orbital term. It has no vibrations either. Nuclear spins, moments and abundances are from EasySpin's table, after Stone (IAEA INDC(NDS)-0658 and 0650).", "lab_check": "For nuclei other than transition-metal guests' own, the method passed its check against 73 measured couplings of 45 centres: HSE06's median error in a coupling's size was 7%, with 65 within 30%. DD-PBE0's was 7%, r²SCAN's 10% and PBEsol's 19%. HSE06's median error in 16 measured quadrupole couplings' sizes was 8%, and 58 of 71 centres had the point group of their source's model. Signs weren't checked, and many of the measured values were read from abstracts or from others' tables. Another 8 measured centres have no finished calculation.", "known_error": "In tests in HSE06 on a few centres, the largest coupling of the atom with the most spin changed by up to 7% in a cell twice as large (5 centres, in SiC, AlN, Si₃N₄ and HfO₂), by up to 3% with a higher cutoff and finer grids (9 centres), and by under 1% when relaxed further (10). In the first two of those tests, weaker couplings changed by up to 11% and 6%. All of those were at the Γ point. For five more centres in smaller cells of InGaZnO₄, In₂O₃ and ZnO, three of them at a mean-value point, the higher cutoff and finer grids changed none by over 4%. In narrower gaps the spin reaches further, and the errors are larger: for Se⁺ in Si, in PBEsol, 512 sites on a mesh changed the nearest Si's coupling by about 20%, and a weaker one by over a factor of two. Each PAW file was tested on a few small radicals or free ions, against all-electron X2C in PySCF in the same functional, with the coupling's operator by our own code. Each isotope below has VASP's error in a for the worst test with s-like spin, and for the worst with pure p or d spin, whose a comes from polarisation alone, where there was such a test. Those errors are percentages of the all-electron HSE06 value, and a positive one lies on the side away from zero. With p or d spin, much of r²SCAN's and PBEsol's difference from HSE06 in a is this error in the core's treatment, so b and the atoms' spins compare the functionals more fairly. The field gradients weren't tested in that way. Quadrupole couplings of B, Zn, Ga, Ge and In may be somewhat off. Searching 61 defects again, with three times the random moves, found a lower state at 7 of their 183 stable charges (4%).", "definitions": "Couplings are for H = S·A·I, with the state's whole spin S, and include the sign of the isotope's magnetic moment. The isotropic part a is the contact term. The axial part b is half of the dipolar principal value of largest size, so an axial tensor has a + 2b along its axis and a − b across it. At g = 2, 28.0 MHz splits a line by 1 mT. Vzz is the electric field gradient's principal value of largest size, and η is |Vxx − Vyy|/|Vzz|. In the methods other than HSE06, b and Vzz are from the principal values whose axes lie nearest to HSE06's. An atom's spin is the net spin, in electrons, of all the space that is nearer to it than to any other atom, so a vacancy's is shared among its neighbours. The parts by angular momentum are those within its PAW sphere, which misses much of a diffuse orbital and can take in some of a neighbour's. Places are in Å from the defect's middle. They and the axes are in the Cartesian frame of the primitive cell below. A small v is a vacancy.", "notes": ["In the search this charge was never the lowest, at any Fermi level in the gap, so it would be seen only out of equilibrium, as after light or irradiation.", "No a is given in r²SCAN for W. In the other methods it may be well off too, through the PAW file. "], "structure_in_HSE06": {"in_words": "One Ca lies on a 7-fold site of Hf, with 7 O at 2.22 to 2.43 Å. One W lies on a 7-fold site of Hf, with 7 O at 1.81 to 2.30 Å. Those two atoms are 3.31 Å apart.", "atoms_as_element_x_y_z_spin": ["Ca -1.23 0.18 -1.09 0.00", "W 1.23 -0.18 1.09 0.00", "O -0.21 0.90 0.99 0.00", "O 0.16 -1.57 1.73 0.00", "O 0.77 -0.70 -0.67 0.01", "O 1.95 1.21 2.39 0.00", "O 2.87 -1.18 0.24 0.00", "O 2.34 -1.16 2.69 0.00", "O -1.93 -1.29 -2.61 0.00", "O 0.02 1.96 -1.75 0.84", "O -2.36 -1.35 0.16 0.00", "O -2.76 1.48 0.02 0.00", "O 2.36 1.42 -0.10 0.00", "O -2.35 1.42 -2.81 0.00"]}, "spin_on_all_atoms_by_element": {"HSE06": {"Ca": 0.0, "Hf": -0.03, "O": 1.03, "W": 0.0}, "DD-PBE0": {"Ca": 0.0, "Hf": -0.03, "O": 1.03, "W": 0.0}, "r²SCAN": {"Ca": 0.0, "Hf": -0.04, "O": 1.04, "W": 0.0}, "PBEsol": {"Ca": 0.0, "Hf": -0.04, "O": 1.04, "W": 0.0}}, "isotopes": {"⁴³Ca": {"I": "7/2", "γ/2π_MHz/T": -2.869, "Q_barn": -0.0408, "natural_abundance_percent": 0.135, "tests_on_radicals": {"with s-like spin": {"all_electron_a_in_HSE06_MHz": -299, "VASP's_error_percent": {"HSE06": 2, "r²SCAN": 3, "PBEsol": 3}}, "VASP's_error_in_b_in_HSE06_percent": -3}}, "¹⁸³W": {"I": "1/2", "γ/2π_MHz/T": 1.796, "natural_abundance_percent": 14.31, "tests_on_radicals": {"with pure d spin": {"all_electron_a_in_HSE06_MHz": -355, "VASP's_error_percent": {"HSE06": 28, "r²SCAN": 46, "PBEsol": 16}}}}, "¹⁷O": {"I": "5/2", "γ/2π_MHz/T": -5.774, "Q_barn": -0.0256, "natural_abundance_percent": 0.038, "tests_on_radicals": {"with s-like spin": {"all_electron_a_in_HSE06_MHz": -275, "VASP's_error_percent": {"HSE06": 3, "r²SCAN": 15, "PBEsol": 6}}, "with pure p spin": {"all_electron_a_in_HSE06_MHz": -58.8, "VASP's_error_percent": {"HSE06": 5, "r²SCAN": 69, "PBEsol": 19}}, "VASP's_error_in_b_in_HSE06_percent": 2}}, "¹⁷⁷Hf": {"I": "7/2", "γ/2π_MHz/T": 1.728, "Q_barn": 3.37, "natural_abundance_percent": 18.6, "tests_on_radicals": {"with pure d spin": "none", "with s-like spin": {"all_electron_a_in_HSE06_MHz": 511, "VASP's_error_percent": {"HSE06": 10, "r²SCAN": 10, "PBEsol": 12}}, "VASP's_error_in_b_in_HSE06_percent": -7}}}, "about_the_shells": "No symmetry was imposed on the runs. The approximate point group has those of the crystal's operations that keep the nearby atoms within 0.07 Å (0.2 Å in a flexible network, if its bonds match), and the main spins and their couplings within 15%, in HSE06 or on a mesh if one was run. Spins and tensors are averaged over it, since the supercell and its k-point often have less symmetry than the defect. Where they split like nuclei by more than that, the group found is too low. A shell is the nuclei of one element that lie about as far from the defect's middle and whose principal values match within about 5% of the largest, by symmetry or by chance. Its values are their mean, and its place, neighbours and axis are those of one of them. Only the defect's own atoms, those with the most spin and the most strongly coupled are given, and none that lies nearly as close to the defect's image in the next cell. The values are for one frozen structure, whose spin can be gathered on fewer atoms than ESR finds. A real centre that hops or tunnels between like distortions shows their average, and one on another of the host's sites may differ.", "approximate_point_group": "C1", "shells": [{"nucleus": "⁴³Ca", "count": 1, "role": "the defect's own", "place_Å": "-1.23 0.18 -1.09", "from_the_nearest_atom_with_the_most_spin_Å": 2.27, "neighbours": "7 O at 2.22 to 2.43 Å", "spin_on_each_atom": {"HSE06": 0.0, "DD-PBE0": 0.0, "r²SCAN": -0.001, "PBEsol": 0.0}, "spin_in_its_sphere_in_HSE06": {"d": -0.001}, "isotropic_a_MHz": {"HSE06": 0.69, "DD-PBE0": 0.61, "r²SCAN": 0.75, "PBEsol": 0.42}, "axial_b_MHz": {"HSE06": -0.56, "DD-PBE0": -0.56, "r²SCAN": -0.57, "PBEsol": -0.5}, "principal_values_in_HSE06_MHz": [1.27, 1.22, -0.42], "axis_of_b_in_HSE06": "0.62 0.54 -0.57", "quadrupole_coupling_eQVzz/h_MHz": {"HSE06": -1.73, "DD-PBE0": -1.72, "r²SCAN": -1.74, "PBEsol": -1.6}, "η_in_HSE06": 0.68}, {"nucleus": "¹⁸³W", "count": 1, "role": "the defect's own", "place_Å": "1.23 -0.18 1.09", "from_the_nearest_atom_with_the_most_spin_Å": 3.76, "neighbours": "7 O at 1.81 to 2.30 Å", "spin_on_each_atom": {"HSE06": -0.001, "DD-PBE0": -0.001, "r²SCAN": -0.001, "PBEsol": -0.002}, "spin_in_its_sphere_in_HSE06": {"d": -0.001}, "isotropic_a_MHz": {"HSE06": -0.35, "DD-PBE0": -0.36, "PBEsol": -1.18}, "axial_b_MHz": {"HSE06": -0.06, "DD-PBE0": -0.07, "r²SCAN": -0.07, "PBEsol": -0.09}, "principal_values_in_HSE06_MHz": [-0.47, -0.34, -0.22]}, {"nucleus": "¹⁷O", "count": 1, "role": "the one with the most spin in HSE06", "place_Å": "0.02 1.96 -1.75", "neighbours": "2 Hf at 2.09 to 2.22 Å and 1 Ca at 2.27 Å", "spin_on_each_atom": {"HSE06": 0.844, "DD-PBE0": 0.828, "r²SCAN": 0.744, "PBEsol": 0.553}, "spin_in_its_sphere_in_HSE06": {"s": 0.012, "p": 0.667}, "isotropic_a_MHz": {"HSE06": -43.2, "DD-PBE0": -40.9, "r²SCAN": -85.6, "PBEsol": -19.7}, "core's_part_of_a_in_HSE06_MHz": 105, "axial_b_MHz": {"HSE06": -124, "DD-PBE0": -122, "r²SCAN": -111, "PBEsol": -80.1}, "principal_values_in_HSE06_MHz": [-291, 81.3, 80.2], "axis_of_b_in_HSE06": "-0.42 0.81 0.41", "quadrupole_coupling_eQVzz/h_MHz": {"HSE06": -15.1, "DD-PBE0": -14.8, "r²SCAN": -13.2, "PBEsol": -9.14}, "η_in_HSE06": 0.12}, {"nucleus": "¹⁷O", "count": 1, "place_Å": "0.53 4.33 -0.82", "from_the_nearest_atom_with_the_most_spin_Å": 2.61, "neighbours": "3 Hf at 2.04 to 2.16 Å", "spin_on_each_atom": {"HSE06": 0.09, "DD-PBE0": 0.098, "r²SCAN": 0.121, "PBEsol": 0.137}, "spin_in_its_sphere_in_HSE06": {"s": 0.003, "p": 0.081}, "isotropic_a_MHz": {"HSE06": -16.0, "DD-PBE0": -15.4, "r²SCAN": -21.5, "PBEsol": -9.34}, "core's_part_of_a_in_HSE06_MHz": 13.2, "axial_b_MHz": {"HSE06": -15.6, "DD-PBE0": -16.7, "r²SCAN": -20.1, "PBEsol": -21.4}, "principal_values_in_HSE06_MHz": [-47.2, -0.66, -0.14], "axis_of_b_in_HSE06": "0.43 0.90 0.06", "quadrupole_coupling_eQVzz/h_MHz": {"HSE06": -1.59, "DD-PBE0": -1.69, "r²SCAN": -2.01, "PBEsol": -2.11}, "η_in_HSE06": 0.51}, {"nucleus": "¹⁷⁷Hf", "count": 1, "place_Å": "1.85 2.95 -1.54", "from_the_nearest_atom_with_the_most_spin_Å": 2.09, "neighbours": "7 O at 2.04 to 2.20 Å", "spin_on_each_atom": {"HSE06": -0.017, "DD-PBE0": -0.017, "r²SCAN": -0.018, "PBEsol": -0.014}, "spin_in_its_sphere_in_HSE06": {"s": -0.001, "p": -0.001, "d": -0.018}, "isotropic_a_MHz": {"HSE06": -21.6, "DD-PBE0": -21.2, "r²SCAN": -21.7, "PBEsol": -16.5}, "axial_b_MHz": {"HSE06": -0.8, "DD-PBE0": -0.77, "r²SCAN": -0.72, "PBEsol": -0.45}, "principal_values_in_HSE06_MHz": [-23.2, -21.5, -20.1]}, {"nucleus": "¹⁷O", "count": 1, "place_Å": "0.41 0.96 -4.34", "from_the_nearest_atom_with_the_most_spin_Å": 2.8, "neighbours": "3 Hf at 2.04 to 2.19 Å", "spin_on_each_atom": {"HSE06": 0.038, "DD-PBE0": 0.04, "r²SCAN": 0.054, "PBEsol": 0.067}, "spin_in_its_sphere_in_HSE06": {"s": 0.001, "p": 0.035}, "isotropic_a_MHz": {"HSE06": -7.61, "DD-PBE0": -7.34, "r²SCAN": -10.3, "PBEsol": -5.12}, "core's_part_of_a_in_HSE06_MHz": 5.63, "axial_b_MHz": {"HSE06": -6.8, "DD-PBE0": -7.18, "r²SCAN": -9.23, "PBEsol": -10.6}, "principal_values_in_HSE06_MHz": [-21.2, -1.01, -0.61], "axis_of_b_in_HSE06": "-0.20 -0.06 0.98", "quadrupole_coupling_eQVzz/h_MHz": {"HSE06": -1.38, "DD-PBE0": -1.4, "r²SCAN": -1.5, "PBEsol": -1.42}, "η_in_HSE06": 1.0}, {"nucleus": "¹⁷⁷Hf", "count": 1, "place_Å": "-0.78 2.50 -3.75", "from_the_nearest_atom_with_the_most_spin_Å": 2.22, "neighbours": "7 O at 2.04 to 2.23 Å", "spin_on_each_atom": {"HSE06": -0.011, "DD-PBE0": -0.011, "r²SCAN": -0.012, "PBEsol": -0.01}, "spin_in_its_sphere_in_HSE06": {"p": -0.001, "d": -0.011}, "isotropic_a_MHz": {"HSE06": -15.0, "DD-PBE0": -14.6, "r²SCAN": -15.0, "PBEsol": -12.1}, "axial_b_MHz": {"HSE06": -0.66, "DD-PBE0": -0.64, "r²SCAN": -0.62, "PBEsol": -0.4}, "principal_values_in_HSE06_MHz": [-16.3, -14.7, -13.9], "axis_of_b_in_HSE06": "0.36 -0.46 0.81"}, {"nucleus": "¹⁷⁷Hf", "count": 1, "place_Å": "-1.18 5.47 -1.08", "from_the_nearest_atom_with_the_most_spin_Å": 3.78, "neighbours": "7 O at 2.05 to 2.26 Å", "spin_on_each_atom": {"HSE06": -0.001, "DD-PBE0": -0.001, "r²SCAN": -0.001, "PBEsol": -0.002}, "spin_in_its_sphere_in_HSE06": {"d": -0.001}, "isotropic_a_MHz": {"HSE06": -3.1, "DD-PBE0": -3.24, "r²SCAN": -4.35, "PBEsol": -4.31}, "axial_b_MHz": {"HSE06": 0.05, "DD-PBE0": 0.05, "r²SCAN": 0.04, "PBEsol": 0.02}, "principal_values_in_HSE06_MHz": [-3.2, -3.11, -2.99]}], "agreement_between_methods": {"about": "Each is against HSE06. The overlap is 1 − Σ|s − s′|/Σ(|s| + |s′|) over all atoms, and is 1 where their spins are the same. The counts and the mean are over the shells above that have a principal value of 5 MHz or more in HSE06, and the mean is of the changes' sizes, in the principal value whose axis lies nearest to that of HSE06's largest. DD-PBE0 has nearly HSE06's share of exact exchange in this host, so their agreement is little test.", "DD-PBE0": {"overlap_of_the_atoms'_spins": 0.98, "shells_with_the_same_sign_of_a": "5 of 5", "same_strongest_shell": true, "mean_change_in_the_largest_principal_value_percent": 2}, "r²SCAN": {"overlap_of_the_atoms'_spins": 0.9, "shells_with_the_same_sign_of_a": "5 of 5", "same_strongest_shell": true, "mean_change_in_the_largest_principal_value_percent": 15}, "PBEsol": {"overlap_of_the_atoms'_spins": 0.72, "shells_with_the_same_sign_of_a": "5 of 5", "same_strongest_shell": true, "mean_change_in_the_largest_principal_value_percent": 24}}, "host_crystal": {"space_group": "P2_1/c", "primitive_cell_Å": ["5.1136 0.0000 -0.0068", "0.0000 5.1816 0.0000", "-0.8647 0.0000 5.2237"], "supercell_matrix": [[-1, 2, -1], [1, 2, 1], [2, -1, -1]], "nearest_image_Å": 12.4}, "run_times": ["a rough start in PBEsol or PBEsol+U, an HSE06 relaxation, and the couplings in HSE06 and then in the three other methods, in VASP (144 atoms): 11,411 s on 16 vCPUs (AMD EPYC)."]}